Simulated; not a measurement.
{"fragment": "SiHF2", "formula": "SiHF2", "face": "Rh(211)", "about": "Part of a network of reactions for the thermal atomic layer deposition of Rh on itself. The slab was cut from the crystal at rev-vdW-DF2's lattice (a = 3.811 Å), and is 8.4 Å thick, with its lowest 50% of atoms held. It has (111) terraces three atoms wide, between (100) steps. In rev-vdW-DF2's tests of this slab with Cl, CO and an adatom, a finer k-mesh than the energies' moved an energy of adsorption by up to 0.02 eV (1.3%), a wider cell (where the site was the same) by 0.006 eV (0.4%), and more held layers by 0.03 eV (1.7%), where the percentages are of those energies' mean size. The clean slab has no moment in rev-vdW-DF2, but r²SCAN+rVV10 has a magnetic state that is 2 meV an atom lower, which isn't used.", "method": "Plane-wave PAW DFT. rev-vdW-DF2 made the structures and vibrations, from starts that learned potentials proposed, and r²SCAN+rVV10, optB88-vdW and RPBE are single points on those structures. optB88-vdW is close kin to rev-vdW-DF2, so their agreement shows little, and RPBE has no dispersion, so it binds large fragments too weakly. A star marks what is adsorbed. Each fragment is alone in its cell on a clean face, where a film that grows is crowded and rough. Energies are electronic, with no zero-point energy unless they say so. The slab is Rh72, with its lowest 36 atoms held, in a cell of 1.07 nm² by 25 Å, with a dipole correction. Its k-mesh is 2×2 shifted for structures and 3×3 for energies, which are extrapolated from a Gaussian smearing of 0.2 eV. Each energy had a search for lower electronic states. rev-vdW-DF2's also tested for a magnet, and the other methods have spin only where it found one. Free molecules and solids were relaxed in rev-vdW-DF2 too, in cells and meshes of their own, and each method has one cutoff for them and the slab. Atoms count as bonded within 1.22 times the sum of their covalent radii plus 0.1 Å, and hollows of different stacking aren't told apart. Wavenumbers are with the slab held still, so by the reduced mass the stretch of a bond to one of its atoms is too low, by up to about half where that atom is much the lighter.", "search": "The learned potential PET-MAD relaxed 112 starts, which were made by docking it at random sites. It then tried 64 changes to the lowest. Another learned potential relaxed 144 more starts. DFT relaxed 5 of the proposed structures.", "known_errors": ["Against 9 binding energies of H, O and small molecules on Ru, Rh and Ir, derived from measurements, the mean absolute error was 0.33 eV (29% of the mean size) in rev-vdW-DF2, 0.49 (43%) in r²SCAN+rVV10, 0.33 (29%) in optB88-vdW and 0.29 (25%) in RPBE. In rev-vdW-DF2, all of them were too strong. RPBE's error is mostly that of NH₃ and two alkanes, which it binds too weakly or not at all. In rev-vdW-DF2, 7 differences between them of over 0.2 eV (0.61 on average) were 25% off, and 100% had the right sign. So rev-vdW-DF2 missed our pass mark (0.2 eV and 25%, with differences under 50% off and 85% right in sign). Trends between faces are barely tested. No measured case had a halogen, a precursor or a large ligand, or was on Mo or a compound.", "A random 75 early fragments were searched again, about three times as hard and from another seed. In rev-vdW-DF2 that found a state over 0.1 eV lower (3% of a mean formation energy) in 6 of them, by at most 0.8 eV. The larger ones among them had had about 50 to 65 starts on PET-MAD, where later ones have 112."], "first_starts_that_became_something_else_on_PET-MAD": {"SiF2* + H*": 111}, "formation_energy_eV": {"reaction": "2 HF(g) + SiH4(g) → SiHF2* + 2.5 H2(g)", "rev-vdW-DF2": -3.61, "r²SCAN+rVV10": -3.97, "optB88-vdW": -3.75, "RPBE": -2.8, "range": "1.17 eV, 33% of their mean size (0.36 eV without RPBE)", "signs": "agree"}, "in_rev-vdW-DF2": {"bonded": "Si to 1 Rh", "bonds_to_the_slab_Å": {"Si2–Rh(s)": [2.3]}, "own_bonds_Å": {"F1–Si2": 1.62, "Si2–H3": 1.49, "Si2–F4": 1.64}, "bader_charge_e": 0.22, "bader_charges_e": {"F1": -0.87, "Si2": 2.58, "H3": -0.63, "F4": -0.86}, "work_function_eV": {"clean": 5.15, "with_it": 5.49}, "d_band_centre_of_the_bonded_atoms_when_clean_eV": -1.87, "largest_move_of_a_slab_atom_Å": 0.08, "wavenumbers_cm-1": "22 37 40 149 164 295 331 740 758 782 805 2115", "poses_and_their_eV_above_it_on_the_structures_mesh": [["Si to 1 Rh", 0.0], ["Si to 1 Rh", 0.02]], "structure_Å": "F1 0.00 0.00 1.99; Si2 0.10 1.57 1.60; H3 -1.04 2.21 2.34; F4 1.44 2.07 2.41; Rh(s) 0.26 2.05 -0.64"}, "doubts": ["Some of these results are doubtful; see the notes after them."], "notes_on_the_results": {"doubts": ["In DFT 2 of its 5 starts didn't stay whole, and the lowest of those became SiF2* + H*, so this minimum may be a high and short-lived one, whose energy is no guide to how strongly the face binds it."]}, "run_times": ["a search for a fragment's poses with the learned potential PET-MAD (76 atoms): 638 s on 16 vCPUs (Intel Xeon).", "relaxations with a learned potential, and not DFT (76 atoms): 27 s on one shared H100.", "rev-vdW-DF2 relaxation of a slab, 6 runs (72 to 76 atoms): 34 to 623 s each on 16 vCPUs (AMD EPYC, Intel Xeon).", "rev-vdW-DF2 single point on a slab, with a search for lower electronic states, 3 runs (72 to 76 atoms): 25 to 502 s each on 16 vCPUs (AMD EPYC, Intel Xeon).", "r²SCAN+rVV10 single point on a slab, with a search for lower electronic states, 2 runs (72 to 76 atoms): 122 to 180 s each on 16 vCPUs (AMD EPYC).", "optB88-vdW single point on a slab, with a search for lower electronic states, 2 runs (72 to 76 atoms): 38 to 82 s each on 16 vCPUs (AMD EPYC).", "RPBE single point on a slab, with a search for lower electronic states, 2 runs (72 to 76 atoms): 29 to 128 s each on 16 vCPUs (AMD EPYC, Intel Xeon).", "rev-vdW-DF2 force constants of an adsorbate by finite differences in the DFT code (76 atoms): 511 s on 16 vCPUs (AMD EPYC)."]}